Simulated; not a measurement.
{"material": "amorphous SiO₂/largely crystalline HfO₂ with an oxide layer of 50% Ce and 50% Po", "family": "dipole layers between amorphous silica and largely crystalline hafnia", "design": {"dopant": "Ce", "codopant": "Po", "share": 50}, "added_cations_1e14_per_cm2": {"Ce": 3.63, "Po": 3.63}, "method": "Learned potentials made this structure. NEP89 quenched the two films, and PET-MAD relaxed them, and then, with every mass set to 25 u, melted the middle of the stack at 5000 K, held it at 3200 K for 4.5 ps, cooled it to 1400 K in 9 ps and then to 100 K, and relaxed it. r²SCAN at 500 eV (PAW, Γ point, dipole correction) then relaxed it for up to 12 steps, towards 0.12 eV/Å. Atoms tagged 0 stayed where the potentials put them, and those tagged 2 moved as one body. The undoped stacks' and crystalline oxides' values were calculated beforehand in the DFT code, with the same PAW files. A threshold shift is the vacuum step of a blank, which is the same stack with a layer of HfO₂, less this stack's.", "check_against_measurements": "This method missed its check: for six elements, differences between mean shifts were 0.32 V off, where 0.25 was allowed and predicting no change gives 0.44. That supports a large change's direction, and not its size. The other quantities are unchecked. No measured shift was compared for Ce. No measured shift was compared for Po.", "limits": "There is no silicon channel, gate metal or fixed charge, and the layer was put at the interface by hand. The potentials have no explicit long-range electrostatics. PET-MAD's energies favour large dipoles more than r²SCAN's do, so it probably exaggerates differences between layers. The slab's free faces can set its gap. The melt's height is fixed by an assumed volume for each oxide, which the added thickness mostly repeats.", "note": "This is one small glass. Its step scatters from glass to glass by 0.6 to 1.2 V, depending on the layer, so only the mean of many is a prediction. A state's shares are as the DFT code divides it among the atoms, and another division would give other shares.", "zero_of_the_shifts": "The blank only adds HfO₂ to HfO₂, which should shift nothing, yet its vacuum step lies 0.26 ± 0.05 V from that of the stack with no layer, for an unknown cause. So the zero of these shifts is unsure by about that much, and those from the blank were mostly more negative than the measured ones.", "threshold_shift_of_all_cells_V": {"mean": -0.741, "standard_error": 0.06, "cells": 122, "mean_from_the_stack_with_no_layer": -0.474}, "r2SCAN": {"vacuum_step_hafnia_less_silica_eV": -1.712, "slab_gap_eV": 1.962, "highest_filled_state_shares": {"Si": 0.02, "O": 0.89, "Hf": 0.01, "Ce": 0.05, "Po": 0.03}, "lowest_empty_state_shares": {"Si": 0.0, "O": 0.03, "Hf": 0.0, "Ce": 0.97, "Po": 0.0}, "threshold_shift_V": 0.203, "largest_force_left_eV_per_angstrom": 0.101, "dopants": {"Ce": {"effective_coordination_number": 4.94, "oxygen_bond_angstrom": 2.22, "share_of_its_oxygens_on_Si": 0.41, "share_of_its_oxygens_on_Hf": 0.59}, "Po": {"effective_coordination_number": 3.94, "oxygen_bond_angstrom": 2.119, "share_of_its_oxygens_on_Si": 0.53, "share_of_its_oxygens_on_Hf": 0.33}}, "Si_O_Si_bridges": 40, "oxygens_on_one_Si": 16, "O_O_bonds": 0}, "structure_from_the_learned_potentials": {"cell_angstrom": [10.5, 10.5, 30.0], "elements": "Si O O O O O O Si O Si O O Si O Si Si O O O O O O O Si O Si Si Si O Si O O Si O Si O O O Si Si O O O O O O Si Si O O O O O O Si Si O O O O O Si Si O O O O Si O Si O Si O Hf Hf O Hf Hf Hf O O Hf Hf O O Hf Hf O Hf O O O O O O O Hf O Hf Hf O O O Hf O O O O O O Hf O O Hf O O O Hf O O O Hf O O O Hf O Hf O O O O O O O Hf Hf O Hf Hf O O O O Ce Ce O Ce O O O O O O O O Po O O O Po Po O Po O O Ce O", "tags": "000101010101000101100110101010011100000101101001111000110010110010111110122221212221221211212122211112212211221111111222222112211121212112212111111111111111111111111111", "positions_angstrom": [[4.192, 7.309, 6.505], [10.113, 2.678, 7.181], [5.676, 0.878, 5.383], [5.366, 3.462, 11.222], [7.445, 2.252, 6.888], [5.056, 5.737, 12.358], [2.158, 2.069, 6.659], [3.96, 8.707, 11.968], [2.629, 6.923, 6.277], [2.668, 6.181, 16.717], [1.363, 6.406, 8.605], [3.688, 3.444, 13.455], [7.486, 5.762, 8.839], [6.693, 7.176, 8.726], [5.198, 10.013, 6.202], [9.534, 1.819, 10.478], [8.448, 8.192, 6.638], [7.236, 5.235, 10.394], [6.996, 9.277, 11.266], [10.499, 6.681, 6.238], [5.989, 3.708, 5.515], [3.048, 2.347, 11.184], [9.544, 8.603, 11.169], [3.377, 1.341, 7.455], [5.168, 8.912, 13.085], [1.363, 6.176, 6.978], [6.775, 8.993, 12.837], [5.959, 2.256, 6.265], [5.177, 1.421, 12.894], [1.162, 3.162, 7.341], [6.44, 9.789, 7.223], [10.275, 7.48, 13.523], [1.306, 6.344, 10.202], [8.924, 0.558, 11.285], [8.837, 1.728, 7.485], [5.156, 6.067, 6.145], [8.263, 9.516, 9.041], [6.666, 4.734, 7.885], [5.213, 7.354, 9.343], [10.091, 4.618, 11.916], [4.788, 8.552, 5.599], [2.97, 7.715, 12.86], [4.877, 5.817, 9.792], [4.737, 2.256, 7.365], [9.455, 3.239, 11.246], [1.644, 3.34, 8.896], [6.424, 5.077, 6.291], [6.327, 1.118, 14.016], [2.002, 7.201, 15.614], [2.673, 6.798, 18.269], [1.226, 9.305, 16.85], [8.926, 6.031, 8.156], [8.643, 1.626, 9.093], [3.774, 10.405, 6.871], [4.323, 2.638, 12.18], [8.839, 6.716, 13.625], [4.245, 7.67, 8.102], [7.83, 5.786, 5.79], [4.677, 8.29, 10.565], [1.404, 4.589, 6.654], [1.493, 7.874, 10.654], [8.438, 9.611, 10.629], [8.938, 6.659, 6.645], [8.978, 0.225, 6.873], [2.955, 9.97, 11.936], [2.813, 1.052, 8.952], [2.527, 5.494, 10.922], [2.069, 2.098, 9.928], [1.008, 9.52, 14.365], [5.66, 5.053, 10.996], [9.125, 9.61, 15.921], [8.029, 9.513, 7.431], [6.452, 1.994, 19.391], [9.585, 1.575, 24.191], [4.337, 9.408, 23.09], [0.838, 7.969, 24.614], [6.086, 1.573, 24.191], [2.578, 0.207, 20.562], [9.585, 6.824, 24.19], [4.402, 9.546, 20.944], [2.587, 8.292, 22.797], [7.835, 9.411, 23.093], [2.586, 6.821, 24.187], [4.329, 4.427, 21.0], [0.833, 5.528, 24.556], [0.836, 4.158, 23.088], [9.507, 5.804, 20.511], [7.831, 5.531, 24.563], [4.335, 8.325, 18.833], [0.795, 9.575, 20.982], [7.837, 2.723, 24.617], [5.828, 9.733, 18.717], [6.086, 3.044, 22.801], [10.281, 7.273, 17.507], [7.837, 7.972, 24.617], [4.335, 7.969, 24.616], [7.835, 4.161, 23.091], [4.114, 1.506, 20.321], [10.44, 7.949, 15.644], [6.002, 0.32, 20.414], [7.843, 10.102, 20.893], [2.586, 3.041, 22.796], [4.334, 2.72, 24.615], [2.571, 5.69, 20.393], [7.831, 0.282, 24.565], [9.574, 0.322, 22.606], [2.586, 4.077, 19.178], [1.142, 2.318, 17.538], [0.838, 2.72, 24.615], [2.582, 0.317, 22.605], [0.642, 3.189, 19.27], [7.883, 6.923, 20.396], [10.205, 2.129, 14.903], [4.52, 3.168, 19.305], [1.836, 4.802, 16.514], [6.643, 8.378, 15.95], [5.907, 6.939, 18.328], [0.837, 9.408, 23.089], [9.585, 8.296, 22.802], [6.081, 0.32, 22.605], [0.833, 0.278, 24.558], [4.336, 4.158, 23.088], [2.583, 5.567, 22.604], [9.274, 2.155, 19.647], [6.046, 4.476, 19.074], [6.086, 6.821, 24.19], [6.08, 5.57, 22.604], [6.168, 5.893, 20.46], [2.607, 9.404, 19.058], [4.299, 6.896, 20.363], [4.336, 0.278, 24.561], [1.115, 1.567, 20.37], [6.087, 8.294, 22.802], [2.464, 0.955, 15.578], [9.574, 5.571, 22.604], [7.839, 3.418, 18.798], [9.701, 0.378, 20.45], [9.586, 3.045, 22.802], [2.586, 1.572, 24.188], [0.773, 8.412, 18.738], [4.336, 5.527, 24.56], [9.955, 9.952, 18.721], [4.281, 2.755, 17.376], [0.798, 4.431, 20.99], [3.043, 9.336, 15.234], [0.869, 9.141, 12.166], [0.885, 4.413, 12.85], [2.859, 3.0, 15.959], [0.79, 6.878, 20.203], [0.64, 1.438, 10.385], [10.42, 5.642, 10.691], [4.069, 8.689, 16.828], [8.868, 5.282, 12.835], [4.197, 5.706, 16.263], [8.809, 6.533, 15.246], [5.718, 0.599, 15.466], [6.281, 6.268, 16.457], [7.27, 10.347, 13.603], [8.511, 2.248, 17.032], [7.85, 4.383, 20.9], [8.661, 3.417, 15.346], [2.907, 5.498, 12.921], [7.207, 2.471, 14.234], [7.124, 10.083, 16.753], [7.557, 7.633, 13.211], [7.415, 4.538, 16.997], [0.2, 0.685, 16.416], [9.62, 4.578, 18.895]]}, "structure_after_r2SCAN": {"cell_angstrom": [10.5, 10.5, 30.0], "elements": "Si O O O O O O Si O Si O O Si O Si Si O O O O O O O Si O Si Si Si O Si O O Si O Si O O O Si Si O O O O O O Si Si O O O O O O Si Si O O O O O Si Si O O O O Si O Si O Si O Hf Hf O Hf Hf Hf O O Hf Hf O O Hf Hf O Hf O O O O O O O Hf O Hf Hf O O O Hf O O O O O O Hf O O Hf O O O Hf O O O Hf O O O Hf O Hf O O O O O O O Hf Hf O Hf Hf O O O O Ce Ce O Ce O O O O O O O O Po O O O Po Po O Po O O Ce O", "tags": "000101010101000101100110101010011100000101101001111000110010110010111110122221212221221211212122211112212211221111111222222112211121212112212111111111111111111111111111", "positions_angstrom": [[4.192, 7.309, 6.505], [10.113, 2.678, 7.181], [5.676, 0.878, 5.383], [5.342, 3.446, 11.12], [7.445, 2.252, 6.888], [5.09, 5.689, 12.355], [2.158, 2.069, 6.659], [3.964, 8.692, 11.929], [2.629, 6.923, 6.277], [2.832, 6.086, 16.444], [1.363, 6.406, 8.605], [3.75, 3.424, 13.38], [7.486, 5.762, 8.839], [6.693, 7.176, 8.726], [5.198, 10.013, 6.202], [9.536, 1.772, 10.47], [8.448, 8.192, 6.638], [7.241, 5.225, 10.387], [6.972, 9.29, 11.244], [10.499, 6.681, 6.238], [5.989, 3.708, 5.515], [2.995, 2.345, 11.177], [9.487, 8.497, 11.124], [3.377, 1.341, 7.455], [5.176, 8.9, 13.058], [1.363, 6.176, 6.978], [6.784, 8.958, 12.809], [5.959, 2.256, 6.265], [5.179, 1.361, 12.719], [1.162, 3.162, 7.341], [6.44, 9.789, 7.223], [10.315, 7.415, 13.395], [1.316, 6.298, 10.195], [8.984, 0.476, 11.272], [8.837, 1.728, 7.485], [5.156, 6.067, 6.145], [8.263, 9.516, 9.041], [6.666, 4.734, 7.885], [5.213, 7.354, 9.343], [10.101, 4.573, 11.883], [4.788, 8.552, 5.599], [3.049, 7.655, 12.828], [4.868, 5.823, 9.795], [4.737, 2.256, 7.365], [9.46, 3.172, 11.271], [1.644, 3.34, 8.896], [6.424, 5.077, 6.291], [6.292, 1.091, 13.879], [2.119, 7.088, 15.359], [2.895, 6.722, 17.986], [1.417, 9.196, 16.598], [8.926, 6.031, 8.156], [8.643, 1.626, 9.093], [3.774, 10.405, 6.871], [4.325, 2.612, 12.084], [8.87, 6.69, 13.514], [4.245, 7.67, 8.102], [7.83, 5.786, 5.79], [4.686, 8.306, 10.542], [1.404, 4.589, 6.654], [1.506, 7.812, 10.694], [8.425, 9.557, 10.614], [8.938, 6.659, 6.645], [8.978, 0.225, 6.873], [2.966, 9.952, 11.956], [2.813, 1.052, 8.952], [2.53, 5.428, 10.904], [2.049, 2.092, 9.904], [1.035, 9.459, 14.219], [5.671, 5.038, 10.966], [9.256, 9.448, 15.741], [8.029, 9.513, 7.431], [6.739, 1.982, 19.0], [9.866, 1.607, 23.774], [4.618, 9.44, 22.673], [1.119, 8.001, 24.197], [6.367, 1.605, 23.774], [2.865, 0.251, 20.157], [9.866, 6.856, 23.773], [4.692, 9.546, 20.52], [2.868, 8.324, 22.38], [8.116, 9.443, 22.676], [2.867, 6.853, 23.77], [4.607, 4.435, 20.598], [1.114, 5.561, 24.14], [1.117, 4.19, 22.671], [9.788, 5.833, 20.067], [8.112, 5.563, 24.146], [4.577, 8.295, 18.499], [1.068, 9.607, 20.561], [8.118, 2.755, 24.2], [6.096, 9.716, 18.302], [6.367, 3.076, 22.385], [10.409, 7.248, 17.422], [8.118, 8.004, 24.201], [4.616, 8.002, 24.199], [8.115, 4.193, 22.674], [4.427, 1.513, 19.995], [10.56, 7.837, 15.517], [6.287, 0.326, 20.024], [8.124, 10.12, 20.486], [2.867, 3.073, 22.379], [4.615, 2.752, 24.199], [2.838, 5.67, 19.996], [8.112, 0.314, 24.149], [9.855, 0.354, 22.189], [2.874, 4.028, 18.787], [1.285, 2.278, 17.099], [1.119, 2.752, 24.198], [2.862, 0.349, 22.188], [0.899, 3.216, 18.823], [8.159, 6.946, 19.996], [10.11, 1.798, 14.424], [4.815, 3.156, 18.945], [1.956, 4.729, 16.273], [6.708, 8.344, 15.605], [6.174, 6.925, 17.979], [1.117, 9.44, 22.672], [9.866, 8.328, 22.385], [6.362, 0.353, 22.189], [1.114, 0.311, 24.142], [4.617, 4.191, 22.672], [2.863, 5.599, 22.187], [9.549, 2.214, 19.284], [6.308, 4.482, 18.67], [6.367, 6.853, 23.773], [6.361, 5.602, 22.187], [6.455, 5.905, 20.056], [2.883, 9.419, 18.684], [4.564, 6.894, 20.015], [4.617, 0.31, 24.144], [1.41, 1.586, 19.902], [6.368, 8.326, 22.385], [2.583, 0.883, 15.258], [9.854, 5.603, 22.188], [8.098, 3.426, 18.383], [9.969, 0.452, 20.061], [9.866, 3.077, 22.385], [2.867, 1.604, 23.772], [1.002, 8.472, 18.509], [4.616, 5.56, 24.143], [10.188, 10.013, 18.356], [4.542, 2.622, 17.065], [1.059, 4.432, 20.558], [3.197, 9.287, 14.963], [0.796, 9.204, 12.065], [0.864, 4.41, 12.866], [3.057, 2.923, 15.723], [1.082, 6.904, 19.937], [0.636, 1.401, 10.345], [10.434, 5.561, 10.639], [4.251, 8.522, 16.513], [8.85, 5.243, 12.753], [4.336, 5.588, 15.96], [8.842, 6.483, 15.135], [5.626, 0.54, 15.273], [6.452, 6.208, 16.105], [7.304, 10.323, 13.561], [8.754, 2.191, 16.713], [8.121, 4.416, 20.484], [8.816, 3.264, 14.986], [2.943, 5.493, 12.878], [7.155, 2.448, 14.108], [7.213, 10.025, 16.413], [7.566, 7.583, 13.115], [7.555, 4.435, 16.56], [0.332, 0.569, 16.036], [9.868, 4.592, 18.452]]}, "run_times": ["melt and quench of 2 cells with the learned potential PET-MAD, 64 runs (168 atoms): 2,161 to 6,933 s each on 4 vCPUs (AMD EPYC, Intel Xeon).", "r²SCAN relaxation, 127 runs (168 atoms): 713 to 6,654 s each on 16 vCPUs (AMD EPYC, Intel Xeon).", "HSE06 single point, 4 runs (168 atoms): 959 to 1,657 s each on 16 vCPUs (AMD EPYC, Intel Xeon).", "r²SCAN relaxation, with no result as it passed its time limit: 21,604 s on 16 vCPUs (Intel Xeon)."]}